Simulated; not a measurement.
{"formula": "BaLa2O4", "space_group": "Fd-3m", "property": "point defect", "of": {"defect": "F on O's site"}, "method": {"name": "HSE06 supercell at one k-point, with the atoms held where r²SCAN left them after a search in PBEsol, and corrected for its size", "program": "VASP 6.6.1, with our DFT code for the band gap and the permittivities, and pydefect 0.10.1 for the correction"}, "notes": ["Charges from +1 to −1 were calculated, in a supercell of 56 atoms whose images lie 10.5 Å apart. There, at one mean-value k-point, away from Γ, VASP relaxed twelve defect structures with PBEsol, and then, with r²SCAN, the best at each charge that the defect held. A relaxation stops, often at its first step in the second functional, once it is predicted to gain under 4 meV more in the first or 8 meV in the second, and that gain is counted. One that runs out of steps may have up to 50 meV left. The size correction (after Kumagai and Oba) uses a static permittivity of 18.3.", "Only the nearest neighbours are listed, so longer bonds may be left out.", "The remaining notes are on the crystal's structure and ground state.", "The gap in r²SCAN is typically 20 to 30% too narrow, by our tests."], "caution": "Some of these results are doubtful; see the notes after them.", "values": {"host_band_gap_eV": 4.84, "stable_charges": null, "transition_levels": [{"charges": "+1/-1", "above_valence_band_eV": null, "below_conduction_band_eV": null}]}, "structure": {"origin_choice": 2, "cell": {"a": 10.492}, "sites": [["Ba", "8a", 0.125, 0.125, 0.125], ["La", "16d", 0.5, 0.5, 0.5], ["O", "32e", 0.2679, 0.2679, 0.2679]], "relaxed_in": "r²SCAN", "starting_structure": "a calculated one from the Materials Project"}, "ground_state": {"method": "r²SCAN", "program": "our DFT code", "energy_above_hull_meV_per_atom": 22, "magnetic_order": "none"}, "notes_on_the_results": {"notes": ["VASP then ran HSE06 on two of the defect's structures and on the perfect cell, with the atoms held. Those are the states that were stable in r²SCAN or might become so, and the hybrid hasn't tested any other charge. The valence-band top is the perfect cell's highest level, moved by r²SCAN's step from its k-point to the true top, and the gap of 4.8 eV is HSE06's by our DFT code.", "As the Fermi level rises through the gap, the defect's charge seems to go from +1 to −1. (+1/−1) isn't settled: at a charge of 0, the search for a trapped electron found only one that has at most a quarter of its orbital on any one atom, and whose depth this method can't give. Such a carrier can still be a small polaron that one atom shares with its neighbours. By r²SCAN or r²SCAN+rVV10, with the self-interaction taken out, most that we examined had over two thirds of their orbital on seven atoms. Whatever that state's energy, the charges +1 and −1 cross 4.75 eV above the valence-band top and 0.09 eV below the conduction-band bottom, so the donor level is at least that deep. The charge of −1 may not be stable at all, since the state at a charge of 0 may lie lower.", "Counting from the valence-band top, the study from r²SCAN's energies, in the same gap, has (+1/−1) unsettled at 4.67 eV. Not all of that study's levels are settled.", "At a charge of +1, it has 3 La at 2.62 Å and 1 Ba at 2.63 Å, where O had 3 La at 2.45 Å and 1 Ba at 2.60 Å. At a charge of −1, it has 2 La at 2.51 Å, 2 Ba at 2.64 to 2.69 Å and 3 O at 2.78 to 3.04 Å, where O had 3 La at 2.45 Å, 1 Ba at 2.60 Å and 1 O at 3.18 Å (of which 1 La is now 4.28 Å away), and lies 1.7 Å off the site.", "Much of the conduction-band bottom lies on La, whose 4f levels r²SCAN misplaces, so the defect's levels are less sure than usual.", "HSE06 often makes so wide a gap too narrow, by a few tenths of an eV or, in the widest, by over 2 eV, so levels may lie further from one edge or both than is given, and one just inside the true gap may be missed.", "The remaining notes are on the crystal's structure and ground state.", "The crystal lies 22 meV per atom above another structure of this formula, one from the Materials Project in space group Pnma."], "on_the_method": {"known_error": "Twenty donors' levels were 0.13 eV from measured ones on average, but the eight deeper than 0.1 eV were 0.3 off and the worst 1.2."}}, "run_times": {"this_property": ["Our DFT code, r²SCAN single point (14 atoms, 3×3×3 k-mesh): 4 s on 4 vCPUs (Intel Xeon 6975P-C).", "Our DFT code, HSE06 single point with band energies (14 atoms, 16 k-points, bands at 1 k-point): 26 s on 16 vCPUs (AMD EPYC).", "Our DFT code, r²SCAN single point with band energies (14 atoms, 4×4×4 k-mesh, bands at 4 k-points): 9 s on 4 vCPUs (AMD EPYC).", "Our DFT code, r²SCAN DFPT Γ-point phonons, permittivity and Born charges with their ground state (14 atoms, 3×3×3 k-mesh, further k-points of its own for the field's response): 16 s on 16 vCPUs (AMD EPYC).", "pydefect, finite-size charge corrections, 16 runs: 2 to 4 s each on 4 vCPUs, summing to 40 s.", "Its runs, timed or not, include those on the perfect crystal, and the semilocal search for the defect's structures."]}}